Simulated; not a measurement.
{"formula": "HfTiN2", "space_group": "I4_1/amd", "property": "phonon spectrum", "method": {"name": "harmonic phonons by finite displacements in r²SCAN", "program": "The DFT code for the forces and phonopy 4.13 for the interpolation, with our own scripts for the force constants and sums", "known_error": "In our tests on crystals that r²SCAN makes metals without moments, the entropy at 298 K was typically 2% from the measured one and at worst 13% too low (13 crystals), the highest optical frequency at Γ, without any longitudinal shift, typically 4% and at worst 14% (14), and the zone's boundary wasn't tested."}, "notes": ["The force constants are from frozen waves at 10 distinct wavevectors, on a superlattice that is at least 12 Å across.", "The electrons are smeared by 0.15 eV, which weakens any anomaly that comes from the Fermi surface.", "The sums over the modes are given whether or not the crystal survives to each temperature, and leave out anharmonicity, thermal expansion and the electrons' part.", "The k-points can move a metal's low modes far: in our tests a denser mesh raised one by half in one metal, and made a large imaginary one real in another.", "An instability that the Fermi surface causes between the calculated wavevectors could be missed, as could a weak one to a uniform strain.", "The Debye temperature is that of a Debye spectrum with the same mean frequency, and can lie far from the usual one, which rests on the sound waves.", "The dispersion's lines are in the reciprocal axes of the conventional cell, and run from Γ up to the wave that doubles the primitive cell. A point with * is interpolated, which is least sure for the lowest branches, and can make a real mode imaginary.", "Wavevectors q are in the reciprocal axes of the conventional cell.", "The values leave out spin–orbit coupling."], "values": {"has_imaginary_modes": false, "highest_frequency_cm-1": 630, "optical_frequencies_at_gamma_cm-1": [125, 145, 162, 162, 216, 225, 225, 246, 246, 463, 463, 465, 465, 488, 514, 517, 524, 543, 543, 555, 555], "frequencies_at_zone_boundary_cm-1": {"q = (1/2, 1/2, 0)": [96, 96, 126, 126, 137, 137, 185, 185, 190, 190, 216, 216, 445, 445, 455, 455, 486, 486, 540, 540, 605, 605, 630, 630], "q = (1/2, 0, 1/2)": [107, 117, 122, 133, 157, 157, 180, 200, 211, 228, 235, 247, 444, 445, 451, 458, 511, 516, 533, 541, 543, 549, 605, 609], "q = (0, 0, 1)": [115, 115, 135, 135, 153, 153, 225, 225, 237, 237, 239, 239, 460, 460, 462, 462, 511, 511, 532, 532, 547, 547, 548, 548]}, "dispersion_cm-1": {"(ζ, 0, 0)": {"ζ = 0": [0, 0, 0, 125, 145, 162, 162, 216, 225, 225, 246, 246, 463, 463, 465, 465, 488, 514, 517, 524, 543, 543, 555, 555], "ζ = 1/4*": [66, 68, 116, 142, 143, 166, 167, 197, 210, 217, 227, 258, 450, 459, 461, 475, 489, 511, 525, 531, 542, 562, 585, 585], "ζ = 1/2": [104, 114, 121, 145, 159, 174, 177, 187, 209, 221, 234, 245, 442, 444, 453, 460, 490, 508, 538, 540, 541, 548, 609, 613], "ζ = 3/4*": [115, 121, 126, 148, 155, 175, 190, 209, 230, 231, 246, 251, 452, 457, 459, 466, 502, 510, 534, 538, 543, 550, 579, 582], "ζ = 1": [115, 115, 135, 135, 153, 153, 225, 225, 237, 237, 239, 239, 460, 460, 462, 462, 511, 511, 532, 532, 547, 547, 548, 548]}, "(ζ, ζ, 0)": {"ζ = 0": [0, 0, 0, 125, 145, 162, 162, 216, 225, 225, 246, 246, 463, 463, 465, 465, 488, 514, 517, 524, 543, 543, 555, 555], "ζ = 1/8*": [51, 62, 93, 129, 144, 162, 169, 216, 219, 226, 233, 236, 463, 464, 464, 465, 489, 512, 521, 528, 554, 559, 566, 569], "ζ = 1/4": [90, 99, 138, 141, 147, 154, 182, 203, 206, 212, 217, 220, 459, 460, 462, 464, 488, 506, 528, 535, 578, 588, 592, 598], "ζ = 3/8*": [108, 111, 120, 138, 140, 143, 182, 186, 194, 202, 213, 219, 450, 453, 457, 457, 485, 495, 536, 540, 597, 602, 620, 622], "ζ = 1/2": [96, 96, 126, 126, 137, 137, 185, 185, 190, 190, 216, 216, 445, 445, 455, 455, 486, 486, 540, 540, 605, 605, 630, 630]}, "(0, 0, ζ)": {"ζ = 0": [0, 0, 0, 125, 145, 162, 162, 216, 225, 225, 246, 246, 463, 463, 465, 465, 488, 514, 517, 524, 543, 543, 555, 555], "ζ = 1/4*": [37, 37, 67, 155, 160, 160, 172, 204, 226, 226, 248, 248, 462, 462, 465, 465, 492, 505, 536, 537, 543, 543, 554, 554], "ζ = 1/2": [71, 71, 116, 154, 154, 163, 208, 212, 230, 230, 248, 248, 461, 461, 464, 464, 511, 513, 540, 542, 544, 544, 552, 552], "ζ = 3/4*": [99, 99, 143, 144, 144, 155, 220, 226, 233, 233, 244, 244, 460, 460, 462, 462, 521, 522, 527, 532, 545, 545, 550, 550], "ζ = 1": [115, 115, 135, 135, 153, 153, 225, 225, 237, 237, 239, 239, 460, 460, 462, 462, 511, 511, 532, 532, 547, 547, 548, 548]}}, "density_of_states": {"bin_width_cm-1": 40, "percent_of_modes": [0, 1, 7, 14, 9, 15, 3, 0, 0, 0, 0, 17, 8, 13, 7, 5]}, "mean_frequency_cm-1": 347, "mean_frequency_by_element_cm-1": {"Hf": 151, "Ti": 213, "N": 511}, "debye_temperature_of_the_mean_frequency_K": 665, "widest_gap_cm-1": 176, "branch_groups": [{"branches": 12, "range_cm-1": [0, 265], "kinetic_energy_percent": {"Hf": 49, "Ti": 48}}, {"branches": 4, "range_cm-1": [441, 476], "kinetic_energy_percent": {"N": 95}}, {"branches": 8, "range_cm-1": [484, 630], "kinetic_energy_percent": {"N": 98}}], "zero_point_energy_meV_per_atom": 64.5, "vibrational_free_energy_meV_per_atom": {"50 K": 64, "100 K": 63, "200 K": 54, "298 K": 38, "600 K": -49, "1000 K": -220}, "vibrational_entropy_J_per_K_mol_atoms": {"50 K": 0.9, "100 K": 4.6, "200 K": 12.6, "298 K": 19.5, "600 K": 34.6, "1000 K": 46.8}, "isochoric_heat_capacity_J_per_K_mol_atoms": {"50 K": 2.7, "100 K": 8.1, "200 K": 15.3, "298 K": 19.3, "600 K": 23.2, "1000 K": 24.3}, "isochoric_specific_heat_at_298_K_J_per_g_K": 0.303, "mean_on_site_force_constant_N_per_m": {"Hf": 279, "Ti": 140, "N": 221}, "rms_displacement_along_one_axis_at_298_K_Å": {"Hf": 0.05, "Ti": 0.068, "N": 0.06}, "rms_displacement_along_one_axis_at_0_K_Å": {"Hf": 0.026, "Ti": 0.042, "N": 0.05}, "rms_displacement_by_axis_at_298_K_Å": {"Hf": {"c": 0.05, "perpendicular to c": 0.049}, "Ti": {"c": 0.065, "perpendicular to c": 0.069}, "N": {"c": 0.059, "perpendicular to c": 0.06}}}, "structure": {"origin_choice": 2, "cell": {"a": 4.407, "c": 8.779}, "sites": [["Hf", "4a", 0, 0.75, 0.125], ["Ti", "4b", 0, 0.25, 0.375], ["N", "8e", 0, 0.25, 0.1267]], "relaxed_in": "r²SCAN", "starting_structure": "a calculated one from the Alexandria database"}, "ground_state": {"method": "r²SCAN", "program": "dft", "energy_above_hull_meV_per_atom": 39, "magnetic_order": "none"}, "notes_on_the_results": {"notes": ["The zone's boundary is listed only where a wave doubles the cell. The softest mode there has 61% of its kinetic energy on Ti and 39% on Hf, and moves the atoms mostly perpendicular to c. Ti moves furthest."]}, "run_times": {"this_property": ["r²SCAN single point (8 atoms, 1,024 k-points): 16 s on 4 vCPUs (AMD EPYC).", "r²SCAN single point, 41 runs: from 29 s (8 atoms, 1,024 k-points) to 3.1 min (32 atoms, 256 k-points) on 16 vCPUs, summing to 55 min.", "phonopy, phonon spectrum and thermal properties from given force constants (8 atoms): 3 s on 4 vCPUs (AMD EPYC).", "phonopy, phonon density of states from given force constants (8 atoms): 2 s on 4 vCPUs (AMD EPYC).", "phonopy, phonon dispersion from given force constants (8 atoms): 2 s on 4 vCPUs (AMD EPYC).", "Together these used 15 vCPU-hours."]}}